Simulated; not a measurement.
{"formula": "Na2MoO2F4", "space_group": "P2_1/c", "property": "lattice thermal conductivity", "of": {"temperature_K": 300}, "method": {"name": "the phonons' Boltzmann equation with three-phonon, four-phonon and isotope scattering, and wave-like tunnelling between branches, on forces from r²SCAN", "program": "The DFT code, phono3py 4.13 and FourPhonon 1.3, with our own scripts for the force constants", "known_error": "In our tests near 300 K, some in PBEsol, crystals that were too anharmonic for this method or had imaginary modes came out at 0.3 to 4 times the measured value."}, "notes": ["The crystal is taken as perfectly ordered, and any mixing of its elements on one kind of site, as in a solid solution, would usually lower the conductivity, and greatly if their masses differ widely.", "Wavevectors q are in the reciprocal axes of the conventional cell.", "The remaining notes are on the crystal's structure and ground state.", "In a wide-gap oxide of Ti, V, Nb, Ta, Mo or W, the gap in r²SCAN is typically 0 to 15% below the measured edge of absorption, by our tests."], "caution": "Some of these results are doubtful; see the notes after them.", "structure": {"cell": {"a": 5.483, "b": 5.68, "c": 16.327, "beta": 91.35}, "sites": [["Na", "4e", 0.2276, 0.2233, 0.119], ["Na", "4e", 0.2399, 0.7205, 0.7492], ["Mo", "4e", 0.2783, 0.2219, 0.3824], ["O", "4e", 0.1685, 0.2368, 0.4785], ["O", "4e", 0.4503, 0.6309, 0.6108], ["F", "4e", 0.0159, 0.5339, 0.1644], ["F", "4e", 0.0863, 0.0169, 0.8374], ["F", "4e", 0.3554, 0.172, 0.2563], ["F", "4e", 0.409, 0.5917, 0.8879]], "relaxed_in": "r²SCAN", "starting_structure": "a calculated one from the Materials Cloud three-dimensional crystals database, as copied in the data set Massive Atomic Diversity"}, "values": {"conductivity_W_per_m_K": null}, "ground_state": {"method": "r²SCAN", "program": "dft", "energy_above_hull_meV_per_atom": 0, "magnetic_order": "none"}, "notes_on_the_results": {"notes": ["The conductivity isn't settled, since the calculation gives its phonons a mean width of 8.9% of their frequencies, which is too wide for the method, whose limit is 8%. That width may be the method's error, since the crystal has stiff bonds, with phonons up to 1021 cm⁻¹, and where such bonds swing, as in a molecular ion, this method can overstate four-phonon scattering. Without four-phonon scattering, whose calculated rates are unsure once they are so high, the mean width would be 5.8%. The fitted force constants give no imaginary phonon.", "The solution itself came to 1.06 W/(m K), as a mean over directions. That and the figures below may be far off, and count as no values. In our tests, crystals that were too anharmonic mostly came out at 0.4 to 0.9 times their measured conductivities, but CuI at 4 times. The force constants were fitted to the forces in 70 randomly displaced supercells, with Born charges found by perturbation theory with r²SCAN.", "By direction, the solution came to 1.20 W/(m K) along a, 1.21 along b and 0.78 along c.", "The heat capacity is 2.41 MJ/(m³ K). In displacements as large as classical thermal motion's, the cubic forces are 17% of the harmonic ones. The strongest bonds set that figure, which says little of a loosely held atom. Over all the modes, most of which carry little heat, the phonons' widths are on average 8.9% of their frequencies, and would be 5.8% without four-phonon scattering. Four-phonon collisions make 22% of the scattering of those that carry the heat.", "Half of the heat is carried by phonons below 35 cm⁻¹, and nine tenths below 103, in a spectrum that reaches 1021 and whose widest gap runs from 630 to 940. Half is carried by free paths of over 12 nm, in modes that hold 0.66% of the heat capacity. Half is carried by phonons that are faster than 2.2 km/s, and half by those that live longer than 4.7 ps. These medians follow whichever modes still carry the heat, so more scattering can raise them.", "By frequency, in steps of 50 cm⁻¹ from zero, the shares of the heat are 72, 18, 1, 2, 1, 1 and 0%, with 5% above 350. By branch, counted from the lowest at each wavevector, the first 6 carry 27, 20, 10, 13, 12 and 3%, and the other 102 together 13%.", "These are the 8 modes with the largest shares of the heat on this mesh of 147 wavevectors, each with its number of equivalent wavevectors, its frequency, speed and lifetime, and their joint share: branch 1 at q = (1/7, 0, 0), ×2, 14 cm⁻¹, 2.2 km/s, 23 ps, 3.7%; branch 4 at q = (0, 1/7, 0), ×2, 33 cm⁻¹, 3.7 km/s, 7.2 ps, 3.3%; branch 2 at q = (0, 0, 1/3), ×2, 10 cm⁻¹, 1.4 km/s, 57 ps, 2.9%; branch 1 at q = (0, 1/7, 0), ×2, 12 cm⁻¹, 1.8 km/s, 26 ps, 2.8%; branch 1 at q = (1/7, 1/7, 0), ×4, 21 cm⁻¹, 2.3 km/s, 9.9 ps, 2.8%; branch 2 at q = (1/7, 1/7, 0), ×4, 24 cm⁻¹, 1.9 km/s, 12 ps, 2.5%; branch 4 at q = (1/7, 0, 0), ×2, 34 cm⁻¹, 3.1 km/s, 6.5 ps, 2.1%; branch 5 at q = (0, 1/7, 1/3), ×4, 38 cm⁻¹, 2.9 km/s, 4.7 ps, 2.1%. The modes nearest Γ also stand for the longer waves that the mesh misses, so their shares, and those of the lowest frequencies, depend on the mesh. The four-phonon rates are sampled at random, so the lifetime and share of a mode that is scattered mostly that way can be far off.", "It would be 22% higher without four-phonon scattering, the same with one isotope of each element, and the same by relaxation times, which treat every collision as resisting the flow. Tunnelling between modes gives 37% of it, or 0.40 W/(m K), which is left out of the shares of the heat above. Our own correction for the longest sound waves, which phono3py's mesh samples poorly, gives 11% of the conductivity. In grains of 100 nm, whose walls scatter every phonon, it is 0.97 W/(m K), or 92% as much. That includes 0.40 W/(m K) of tunnelling, which was calculated again with the walls' scattering added to the modes' widths. Of the heat in those grains, tunnelling aside, half is carried below 38 cm⁻¹ and nine tenths below 157, and the lowest three branches carry 55%. With tunnelling, the conductivity within such a grain is 1.10 W/(m K) along a, 1.11 along b and 0.69 along c. Tunnelling isn't calculated again for the mean values without four-phonon scattering and with one isotope of each element, but is held at 0.40 W/(m K).", "By the fitted force constants, the lowest optical mode at Γ is 20 cm⁻¹, moving the atoms mostly along a, with 39% of its kinetic energy on Mo, 31% on F, 19% on Na and 11% on O; and the lowest mode of the waves that double the cell, at q = (0, 0, 1/2), is 13 cm⁻¹, with 38% of its kinetic energy on Mo, 31% on F, 19% on Na and 12% on O. Under 40 cm⁻¹ the fit can be off by tens of cm⁻¹, and can hide a weak instability. A mode can be low because its atoms are heavy, so these shares needn't show which atom is held most loosely.", "At 300 K its phonons are strongly damped. Heat then also shifts their frequencies, which is left out, and can change the value by a third or more. The widths and the four-phonon share may be too high, and the conductivity too low, since the crystal has stiff bonds, with phonons up to 1021 cm⁻¹, and where such bonds swing, as in a molecular ion, this method can overstate four-phonon scattering.", "In its harmonic spectrum, by frozen waves, a mode at Γ or on the zone's boundary is too soft, beside the calculation's noise, to be sure of its frequency or that it's real."]}, "run_times": {"this_property": ["Drawing of randomly displaced supercells: 5 s on 4 vCPUs (AMD EPYC).", "r²SCAN single point, 74 runs: from 6 s (108 atoms, 2 k-points) to 61 s (180 atoms, 3 k-points) on 16 vCPUs, summing to 23 min.", "r²SCAN DFPT permittivity and Born charges with their ground state (36 atoms, 18 k-points, further k-points of its own for the field's response): 15 s on 16 vCPUs (AMD EPYC).", "phono3py and FourPhonon, phonon Boltzmann transport with three-phonon scattering and randomly sampled four-phonon processes, after a fit of force constants to given forces (36 atoms, 147 three-phonon q-points): 22 min on 16 vCPUs (AMD EPYC).", "Together these used 12 vCPU-hours."]}}